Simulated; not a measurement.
{"formula": "AcZnTaO5", "space_group": "C2/c", "property": "spin–orbit splittings at the band edges", "method": {"name": "r²SCAN with spin–orbit coupling", "program": "dft", "known_error": "In our tests on 11 semiconductors with no atom heavier than tellurium, r²SCAN's split-off energies were typically 5% under the measured ones (in Carrier and Wei, arXiv:cond-mat/0403409), while its gaps are usually too narrow, and its spin splittings have had only one test against measurement (Sakano et al., arXiv:1205.3005)."}, "notes": ["The bands, and so the gap, were made self-consistent with spin–orbit coupling, with no atom moved.", "The crystal has an inversion, which with time reversal keeps every level twofold, so no band's spins are split.", "The remaining notes are on the crystal's structure and ground state.", "In a wide-gap oxide of Ti, V, Nb, Ta, Mo or W, the gap in r²SCAN is typically 0 to 15% below the measured edge of absorption, by our tests."], "structure": {"cell": {"a": 6.77, "b": 9.482, "c": 7.482, "beta": 110.89}, "sites": [["Zn", "4e", 0, 0.3154, 0.25], ["Ac", "4e", 0, 0.6653, 0.25], ["Ta", "4a", 0, 0, 0], ["O", "4e", 0, 0.9366, 0.25], ["O", "8f", 0.0977, 0.1954, 0.0891], ["O", "8f", 0.1977, 0.4468, 0.4272]], "relaxed_in": "r²SCAN", "starting_structure": "a calculated one from the Alexandria database"}, "values": {"r²SCAN_gap_without_the_coupling_eV": 4.01, "r²SCAN_gap_with_the_coupling_eV": 3.92, "valence_top_at": "Γ", "conduction_bottom_at": "Γ", "valence_spin_splitting_meV": 0, "valence_spin_splitting_coefficient_α_eV_Å": 0, "conduction_spin_splitting_meV": 0, "conduction_spin_splitting_coefficient_α_eV_Å": 0}, "ground_state": {"method": "r²SCAN", "program": "dft", "energy_above_hull_meV_per_atom": 33, "magnetic_order": "none"}, "notes_on_the_results": {"notes": ["Without the coupling, the conduction edge at Γ has three levels within 162 meV. With it, the second pair of levels there lies 194 meV higher than the first, and the third 311 meV higher. The closest fit to one threefold level has a split-off energy of 217 meV. That doesn't count as a value, since they may be unrelated f levels of Ac.", "Without the coupling, the valence edge isn't a threefold level that lies clear of the other bands, so it gets no split-off energy."]}, "run_times": {"this_property": ["r²SCAN+SOC single point with band energies (16 atoms, 45 k-points, with a search for the band edges over many further k-points): 6.9 min on 16 vCPUs (Intel Xeon)."]}}